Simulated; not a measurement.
{"formula": "TiCoIrAl", "space_group": "F-43m", "property": "magnetocrystalline anisotropy and orbital moments", "method": {"name": "r²SCAN with spin–orbit coupling, in the projected form, by second variation, summed by tetrahedra", "program": "dft", "known_error": "On 20 ferromagnetic metals in our tests, given their measured structures and orders, it had the measured easy direction for 16 and the anisotropy constant within a factor of two for 10, but another order can reverse its sign. r²SCAN has no unique form for spins that can tilt. On 60 random magnets with small cells, in the DFT code but with smearing, older PAW data and coarser k-meshes, the spin–orbit part in its multicollinear form, which we trust less, differed from the projected form's by a median of 21%, and had the other sign for 6. In the projected form, second variation came within 10% of self-consistent runs for 56 of the 58 of those that had both."}, "notes": ["With so heavy an element, second variation can be a third off a self-consistent result.", "The anisotropy is for 0 K, and includes the dipolar energy. We haven't tested the orbital moments against measurements.", "The remaining notes are on the crystal's structure and ground state.", "r²SCAN can give a metal moments that are too large, or that the real one lacks, and can choose the wrong order."], "structure": {"cell": {"a": 5.992}, "sites": [["Ti", "4a", 0, 0, 0], ["Co", "4c", 0.25, 0.25, 0.25], ["Ir", "4d", 0.75, 0.75, 0.75], ["Al", "4b", 0.5, 0.5, 0.5]], "relaxed_in": "r²SCAN", "starting_structure": "a calculated one from the Open Quantum Materials Database"}, "values": {"anisotropy_constant_MJ_per_m3": 1.06, "anisotropy_energy_meV_per_magnetic_atom": 0.36, "easy_axis": "c", "direction_is_clear_of_the_k_point_error": true, "orbital_moments_μB": {"spins along c": {"Co": 0.027, "Ir": 0.018}, "spins along a": {"Co": 0.029, "Ir": 0.007}}}, "ground_state": {"method": "r²SCAN", "program": "dft", "energy_above_hull_meV_per_atom": 0, "magnetic_order": "antiferromagnetic"}, "notes_on_the_results": {"notes": ["In the calculated order, spins are opposed in 2/3 of the Co–Co pairs at 4.24 Å and in none at 5.99 Å. The real crystal's pattern can be another.", "Spin–orbit coupling is added to the collinear state by second variation. In r²SCAN the spin moments within atomic spheres are Co ±1.43, Ir ±0.07 μB.", "The easy axis is c. Spins at right angles to it, along a, cost 0.355 meV per magnetic atom more, so K = 1.06 MJ/m³, to within about 0.09 from the k-points and how they are summed. The order has less symmetry than the crystal, and this is for the domain whose spins are reversed by the shortest step along [011] and kept by that along [110].", "In meV per magnetic atom, the energy along a less that along c is made of +0.319 from spin–orbit coupling in second variation with smearing, +0.042 from removing the smearing and −0.006 from the dipolar fields between the atoms (without a sample's shape). Half the change in each element's spin–orbit energy is Ti −0.058, Co −0.039, Ir +0.462, Al −0.001. That splits what two elements cause together equally between them, and would add up to the first part if second order were exact.", "Orbital moments are means over a site's atoms, projected on orthogonalised (Löwdin) atomic orbitals, in second variation, and positive where parallel to the atom's spin.", "The dipolar part is summed over the spin density of the run without spin–orbit coupling. It leaves out each atom's field on itself, taking an atom to be all the points that lie nearest to it.", "In its projected form, r²SCAN sees the spin density only along the direction that is being tested, so a tilt of the spins away from that direction has no exchange field.", "The finest k-mesh has 15,309 points. The directions' energies are summed on it by tetrahedra, which have no smearing but converge more slowly with the k-mesh. The density, the spin and orbital moments and the elements' shares have a Gaussian smearing of 0.1 eV. The PAW data and the cutoff, of 627 eV, are the defaults of the DFT code."]}, "run_times": {"this_property": ["r²SCAN single point (8 atoms, 567 k-points, spin-polarised): 28 s on 4 vCPUs (Intel Xeon).", "NumPy and SciPy, dipolar sum over the spin density: 4 s on 4 vCPUs (Intel Xeon).", "r²SCAN single point with force-theorem magnetic anisotropy, continued from the converged state, 2 runs (8 atoms, 567 k-points, spin-polarised): 5.3 min (4,536-point k-mesh for the non-self-consistent bands) and 12 min (15,309-point k-mesh for the non-self-consistent bands) on 4 vCPUs (Intel Xeon).", "Together these used 73 vCPU-minutes."]}}